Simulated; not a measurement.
{"formula": "Ba2YFe3O8", "space_group": "P4/mmm", "property": "surface energy and band edges", "of": {"face": "(1 0 2)", "terminations": ["FeO, with Ba at 0.57 Å beneath it as cut", "Ba, with O at 0.19 Å beneath it as cut"]}, "method": {"name": "r²SCAN+U (U = 2.5 eV on Fe) on a slab, with HSE06 for the band edges that are marked so", "program": "dft"}, "notes": ["The cut breaks 21.5 Ba–O (2.75 to 3.26 Å), 7.2 Fe–O (1.96 to 2.18 Å) and 3.6 Y–O (2.40 Å) bonds per nm², for the two new faces together.", "The slab's two sides differ, so its energy and stress are their means, and any pair of numbers is in the order of the terminations.", "With a U, the d or f electrons at a face may have several states, and no other was sought.", "The slab is bare and stoichiometric. A learned potential (PET-OMat) chose its cut and starting positions, from which r²SCAN+U relaxed it, with its middle held.", "The remaining notes are on the crystal's structure and ground state.", "In our tests on oxides, the gap in r²SCAN with a U missed measured ones by 0.5 eV on average, and was about as often too wide as too narrow.", "r²SCAN+U can choose the wrong magnetic order, or give one to a crystal that really has none."], "caution": "Some of these results are doubtful; see the notes after them.", "structure": {"cell": {"a": 3.924, "c": 11.835}, "sites": [["Ba", "2g", 0, 0, 0.3376], ["Y", "1a", 0, 0, 0], ["Fe", "1d", 0.5, 0.5, 0.5], ["Fe", "2h", 0.5, 0.5, 0.1599], ["O", "2e", 0, 0.5, 0.5], ["O", "2h", 0.5, 0.5, 0.3156], ["O", "4i", 0, 0.5, 0.1173]], "relaxed_in": "r²SCAN+U (U = 2.5 eV on Fe)", "starting_structure": "a calculated one from the Materials Project", "slab": {"atoms": 168, "thickness_A": 19.6, "surface_cell": {"a": 7.85, "b": 14.73, "gamma": 74.6}}}, "values": {"mean_surface_energy_J_per_m2": null, "ionisation_energy_eV": null, "electron_affinity_eV": null}, "ground_state": {"method": "r²SCAN+U", "program": "dft", "energy_above_hull_meV_per_atom": 1, "magnetic_order": "antiferromagnetic"}, "notes_on_the_results": {"notes": ["Those differ slightly, which adds to the error of any difference between the runs, and can by itself fail a check.", "The slab, or the cell that it's set against, may not have kept the crystal's state of spins and orbitals, since the slab has under a quarter of that cell's gap. So its figures are unreliable, and none is given as a value."], "on_the_method": {"known_error": "None applies, since it gives no value."}}, "run_times": {"this_property": ["The learned potential PET-OMat, first guess at the structure, which DFT may not use (28 atoms): 10 s on 4 vCPUs (AMD EPYC).", "The learned potential PET-OMat, screening and relaxations of candidate slabs, 8 runs: from 14 s (at most 96 atoms) to 6.2 min (at most 200 atoms, 7 faces) on 16 vCPUs (AMD EPYC), summing to 19 min.", "r²SCAN+U single point, 31 runs (spin-polarised): from 22 s (28 atoms, 63 k-points) to 24 min (168 atoms, 9 k-points, cell with vacuum) on 16 vCPUs (AMD EPYC), summing to 2.3 h.", "r²SCAN+U single point, 4 runs (28 atoms, spin-polarised): from 52 s to 79 s (both of those: 48 k-points) on 4 vCPUs (AMD EPYC), summing to 4.3 min.", "r²SCAN+U single point, 4 runs (spin-polarised, cell with vacuum): from 15 min (140 atoms, 35 k-points) to 48 min (168 atoms, 28 k-points) on 32 vCPUs (AMD EPYC), summing to 2.2 h.", "r²SCAN+U single point, 2 runs (140 atoms, spin-polarised, cell with vacuum): 22 min (9 k-points) and 1.8 h (49 k-points) on 32 vCPUs.", "r²SCAN+U relaxation in a fixed cell, 11 runs (spin-polarised, cell with vacuum): from 1.7 min (84 atoms, 6 k-points, 6 steps) to 24 min (168 atoms, 6 k-points, 9 steps) on 16 vCPUs (AMD EPYC), summing to 76 min.", "r²SCAN+U relaxation in a fixed cell, 2 runs (168 atoms, spin-polarised, cell with vacuum): 37 min (9 k-points, 17 steps) and 49 min (15 k-points, 9 steps) on 32 vCPUs (AMD EPYC).", "r²SCAN+U single point with band energies (168 atoms, 28 k-points, bands at 15 k-points, spin-polarised, cell with vacuum): 31 min on 32 vCPUs (AMD EPYC).", "r²SCAN+U single point with band energies (28 atoms, 25 k-points, bands at 1 k-point, spin-polarised): 27 s on 4 vCPUs (AMD EPYC).", "r²SCAN+U single point with band energies, 5 runs (spin-polarised, cell with vacuum): from 6.3 min (140 atoms, 6 k-points, bands at 14 k-points) to 18 min (168 atoms, 8 k-points, bands at 17 k-points) on 16 vCPUs (AMD EPYC), summing to 62 min.", "HSE06 single point with band energies (28 atoms, 25 k-points, bands at 2 k-points, spin-polarised): 63 s on 16 vCPUs (AMD EPYC).", "HSE06 single point, 2 runs (112 atoms, spin-polarised, cell with vacuum): 22 min (6 k-points) and 24 min (9 k-points) on 32 vCPUs (Intel Xeon).", "HSE06 single point, 4 runs (spin-polarised, cell with vacuum): from 3.4 min (84 atoms, 2 k-points) to 15 min (112 atoms, 3 k-points) on 16 vCPUs (AMD EPYC), summing to 29 min.", "Together these used 313 vCPU-hours.", "These runs were for 8 cuts of its faces together."]}}